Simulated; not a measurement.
{"formula": "Ca2Rh4PtSb3", "space_group": "P-4m2", "property": "plasma frequency and Fermi velocity", "method": {"name": "r²SCAN", "program": "The DFT code and BoltzTraP2 26.3.1", "known_error": "In our tests on 28 metals, its plasma frequencies missed the measured ones by 13% in the median and were mostly too high, most of all in the magnets Fe and FeSn, at 1.7 and 2.6 times the measured."}, "notes": ["BoltzTraP2 interpolated the bands from 105 irreducible k-points. The sums over the Fermi surface are at 300 K, without spin–orbit coupling. The plasma frequency is Drude's, unscreened. All electrons are taken to have one mean free path λ, which isn't calculated. Correlations that make electrons heavier are left out."], "structure": {"cell": {"a": 4.309, "c": 10.961}, "sites": [["Ca", "2g", 0, 0.5, 0.2615], ["Rh", "1a", 0, 0, 0], ["Rh", "1b", 0.5, 0.5, 0], ["Rh", "2g", 0, 0.5, 0.6358], ["Pt", "1c", 0.5, 0.5, 0.5], ["Sb", "1d", 0, 0, 0.5], ["Sb", "2g", 0, 0.5, 0.8658]], "relaxed_in": "r²SCAN", "starting_structure": "a calculated one from the Alexandria database"}, "values": {"plasma_frequency_eV": 3.14, "rms_fermi_velocity_1e5_m_per_s": 3.15, "resistivity_times_mean_free_path_1e-16_ohm_m2": 16.9, "lowest_plasma_frequency_eV": 2.42, "highest_plasma_frequency_eV": 3.45, "resistivity_times_mean_free_path_along_best_axis_1e-16_ohm_m2": 14.2, "resistivity_times_mean_free_path_along_worst_axis_1e-16_ohm_m2": 27.6}, "ground_state": {"method": "r²SCAN", "program": "dft", "energy_above_hull_meV_per_atom": 95, "magnetic_order": "none"}, "notes_on_the_results": {"notes": ["The plasma frequency is 3.45 eV in the ab plane and 2.42 along c, with a root mean square of 3.14. On their own k-mesh, these sums have 0.77 states per eV and atom at the Fermi level.", "The resistivity times λ is 14.2 × 10⁻¹⁶ Ω m² in the ab plane and 27.6 along c, with a harmonic mean of 16.9."]}, "run_times": {"this_property": ["r²SCAN single point with band energies (10 atoms, 256 k-points, bands at 50 k-points): 53 s on 4 vCPUs (Intel Xeon).", "r²SCAN single point with band energies, 2 runs (10 atoms, 256 k-points): 16 s (bands at 105 k-points) and 38 s (bands at 320 k-points) on 16 vCPUs (Intel Xeon).", "BoltzTraP2, band interpolation and Boltzmann transport, 2 runs (10 atoms, 8 bands): 3 s (50 irreducible k-points) and 3 s (105 irreducible k-points) on 4 vCPUs (AMD EPYC).", "Together these used 18 vCPU-minutes."]}}